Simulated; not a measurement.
{"formula": "SnS2", "space_group": "P-3m1", "property": "relaxed structure and ground state", "method": {"name": "SCAN", "program": "VASP 6.6.1", "in_general": "The crystal is relaxed with density functional theory in VASP, a plane-wave PAW code, using SCAN, a meta-GGA functional, with spin. DFT starts from a learned potential's guess (PET-MAD or PET-OMat) where that lies near the starting structure, and from the starting structure too where the guess goes far. A few collinear magnetic orders are tried wherever a moment survives, and the relaxation keeps the starting symmetry unless such an order lowers it. All this is at 0 K, for perfectly ordered crystals, without zero-point energy, spin–orbit coupling, a Hubbard U or long-range dispersion forces. VASP gives the energies, forces and stresses, and our own optimiser moves the atoms and the cell, with the stress corrected for the finite cutoff."}, "values": {"volume_Å3_per_atom": 23.96, "density_g_per_cm3": 4.22, "formation_energy_eV_per_atom": -0.447, "band_gap_eV": 1.84, "least_direct_gap_eV": 2.17, "magnetic_order": "none"}, "structure": {"cell": {"a": 3.67, "c": 6.161}, "sites": [["Sn", "1a", 0, 0, 0], ["S", "2d", "1/3", "2/3", 0.2369]], "relaxed_in": "SCAN", "starting_structure": "a measured one from the Crystallography Open Database", "before_relaxation": {"space_group": "P-3m1", "cell": {"a": 3.646, "c": 5.893}, "sites": [["Sn", "1a", 0, 0, 0], ["S", "2d", "1/3", "2/3", 0.2473]]}}, "measured": ["Measured at 294 K: a = 3.646 Å and c = 5.893 Å (Dalton transactions, 2016; COD 7038079). The relaxed volume is 5.9% larger. In the measured cell, the relaxed fractional coordinates put every atom within 0.07 Å of its measured place."], "notes_on_the_results": {"notes": ["Relaxed SnS₂: space group P-3m1, 3 atoms in the primitive cell, 23.96 Å³ per atom, 4.22 g/cm³", "Neighbours: Sn has 6 S at 2.57 Å [SnS₆ octahedron]. S has 3 Sn at 2.57 Å. The shortest Sn–Sn distance is 3.67 Å.", "The strongest bonds, judged by their lengths, form layers, and the shortest contact between those is S–S at 3.87 Å.", "Formation energy: −0.447 eV per atom, from grey Sn (space group Fd-3m) and orthorhombic S₈ (space group Fddd).", "Magnetism: no moments survive from a start with parallel spins.", "Band gap (SCAN): 1.84 eV, indirect, from a point near k = (0.13, 0.13, 0) to a point near k = (0, 0.48, 0.32). The least direct gap is 2.17 eV, at a point near k = (0, 0.48, 0.24). Here k is in the reciprocal axes of the conventional cell."]}, "run_times": {"this_calculation": ["The learned potential PET-MAD, first guess at the structure, which DFT may not use (3 atoms): 9 s on 4 vCPUs (Intel Xeon).", "VASP, SCAN single point (3 atoms, 75 k-points, spin-polarised, light settings): 45 s on 4 vCPUs (AMD EPYC).", "The learned potential PET-OMat, finite-difference Hessian to precondition DFT's relaxation, 2 runs (3 atoms): 8 to 11 s each on 4 vCPUs (AMD EPYC).", "VASP, SCAN relaxation, 2 runs (3 atoms, 5 steps): 2.4 min (75 k-points) and 3.4 min (320 k-points) on 4 vCPUs (AMD EPYC).", "VASP, SCAN single point with band energies (3 atoms, 144 k-points, bands at 174 k-points): 2.2 min on 4 vCPUs (AMD EPYC).", "Together these used 37 vCPU-minutes."]}}